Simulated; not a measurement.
{"formula": "RbAuUTeSe2", "space_group": "Cmcm", "property": "band gap", "method": {"name": "HSE06, without phonons or spin–orbit coupling", "program": "dft", "known_error": "We have no test on such magnets, and in our tests on four magnetic dioxides of actinides HSE06 missed the measured gap by 0.3 eV on average."}, "notes": ["Whether the gap is direct is judged in the zone of the magnetic cell, which is twice as large as the crystal's primitive cell and folds its bands.", "Spin–orbit coupling, which is left out, splits a partly filled f shell, and may change this gap markedly.", "The remaining notes are on the crystal's structure and ground state.", "A partly filled 5f shell has several states in r²SCAN, and a calculation can end in one that is up to 0.1 eV per atom above the lowest, with another gap and another ranking of the magnetic orders.", "The ground state's moments on uranium are the spins alone, without the orbital moments that spin–orbit coupling brings. The real moments on uranium, and their order, may be quite different, or they may vanish.", "r²SCAN puts the filled 5f levels of uranium too high and the empty ones too low, so the real gap may be much wider than r²SCAN's.", "r²SCAN+rVV10 can choose the wrong magnetic order, or give one to a crystal that really has none."], "caution": "The crystal's structure or ground state is in some doubt; see the notes after the results.", "values": {"band_gap_eV": 1.35, "gap_type": "indirect", "least_direct_gap_eV": 1.48, "band_gap_with_spin_orbit_eV": null}, "structure": {"cell": {"a": 4.216, "b": 15.724, "c": 11.117}, "sites": [["Rb", "4c", 0, 0.2296, 0.25], ["Au", "4c", 0, 0.5283, 0.25], ["U", "4a", 0, 0, 0], ["Te", "4c", 0, 0.9148, 0.25], ["Se", "8f", 0, 0.3813, 0.5546]], "relaxed_in": "r²SCAN+rVV10", "starting_structure": "a calculated one from the Open Quantum Materials Database"}, "ground_state": {"method": "r²SCAN+rVV10", "program": "dft", "energy_above_hull_meV_per_atom": 15, "band_gap_eV": 0.55, "band_gap_with_spin_orbit_eV": 0.49, "magnetic_order": "antiferromagnetic"}, "notes_on_the_results": {"notes": ["HSE06 with spin–orbit coupling isn't set up here for magnets. The change that the coupling makes in r²SCAN+rVV10 would leave a gap of 1.29 eV, but what it does to this partly filled shell there needn't hold in HSE06.", "The remaining notes are on the crystal's structure and ground state.", "The ground state's band edges weren't searched for again with spin–orbit coupling, so its gap with that may be too wide."]}, "run_times": {"this_property": ["HSE06 single point with band energies, with its SCF unconverged (24 atoms, 12 k-points, bands at 8 k-points, spin-polarised): 6.3 min on 32 vCPUs (Intel Xeon).", "HSE06 single point with band energies, 2 runs (24 atoms, 12 k-points, bands at 8 k-points, spin-polarised): 28 to 36 min each on 32 vCPUs (Intel Xeon).", "PBEsol+U single point, 2 runs (24 atoms, 4 k-points, spin-polarised): 57 s to 8.9 min each on 4 vCPUs (Intel Xeon).", "PBEsol+U search for the lowest filling of the orbitals (24 atoms, 4 k-points, spin-polarised, light settings): 19 min on 4 vCPUs (Intel Xeon).", "Together these used 39 vCPU-hours."]}}